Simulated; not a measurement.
{"formula": "Au5In2Al", "space_group": "Cm", "property": "band gap", "method": {"name": "HSE06, without phonons or spin–orbit coupling", "program": "dft", "known_error": "In our tests HSE06 closed several narrow gaps, of up to 0.3 eV, and an optical one of 0.75 eV. A zero can also be false where the real crystal has a lower symmetry."}, "values": {"band_gap_eV": 0.0, "band_gap_with_spin_orbit_eV": null}, "structure": {"cell": {"a": 6.512, "b": 8.843, "c": 6.036, "beta": 115.48}, "sites": [["Au", "2a", 0, 0, 0], ["Au", "2a", 0.2699, 0, 0.7291], ["Au", "2a", 0.5321, 0, 0.4502], ["Au", "4b", 0.3244, 0.2357, 0.097], ["In", "4b", 0.3911, 0.2819, 0.5971], ["Al", "2a", 0.6582, 0, 0.107]], "relaxed_in": "r²SCAN", "starting_structure": "a calculated one from the Alexandria database"}, "ground_state": {"method": "r²SCAN", "program": "dft", "energy_above_hull_meV_per_atom": 67, "band_gap_eV": 0.0, "band_gap_with_spin_orbit_eV": 0.0, "magnetic_order": "none"}, "notes_on_the_results": {"notes": ["HSE06 with spin–orbit coupling wasn't run, since so plain a metal would have no gap with it either."]}, "run_times": {"this_property": ["HSE06 single point with band energies (8 atoms, 84 k-points, bands at 11 k-points): 30 s on 16 vCPUs (AMD EPYC)."]}}